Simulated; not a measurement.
{"formula": "W2C", "space_group": "P-31m", "property": "dilute substitutional solute", "of": {"solute": "Rh"}, "method": {"name": "r²SCAN supercell, relaxed in a fixed cell and corrected for its strain", "program": "dft", "known_error": "In pure non-magnetic metals, plain r²SCAN missed 22 measured heats of solution by 0.13 eV on average and up to 0.5, 32 changes of volume by 0.6 Å³ and up to 3.8, with transition metals' the worst, and 18 bindings with a vacancy by 0.07 eV and up to 0.2, and all three heats at saturation were 0.3 to 0.7 eV too high; no compound was checked."}, "notes": ["One atom of Rh took the place of one of W or C in a supercell of 72 atoms that repeats every 9.5 Å, and the atoms were relaxed in the fixed cell. Each of three unlike sites was calculated.", "An element's sites are numbered in the order in which the structure lists them.", "The values leave out spin–orbit coupling."], "caution": "Some of these results are doubtful; see the notes after them.", "structure": {"cell": {"a": 5.226, "c": 4.744}, "sites": [["W", "6k", 0.3321, 0, 0.2476], ["C", "1a", 0, 0, 0], ["C", "2d", "1/3", "2/3", 0.5]], "relaxed_in": "r²SCAN", "starting_structure": "a calculated one from the Open Quantum Materials Database"}, "values": {"replaces": "W", "heat_of_solution_from_its_element_eV": 0.56, "chemical_potential_of_the_replaced_atom_for_that_heat_from_its_element_eV": 0.0, "heat_of_solution_at_saturation_eV": 0.95, "change_of_volume_Å3_per_solute_atom": -0.2}, "ground_state": {"method": "r²SCAN", "program": "dft", "energy_above_hull_meV_per_atom": 127, "magnetic_order": "none"}, "notes_on_the_results": {"notes": ["Its heat of solution on W is 0.56 eV, counted from fcc Rh (space group Fm-3m). By these energies the host lies above a mixture of other phases, and so can't grow in equilibrium. The conditions that those would set stand in for its growth, with a chemical potential, counted from the element at 0 K, of 0.00 eV for W. The heat would be 3.60 eV on C1 and 4.51 eV on C2. At saturation the heat on W is 0.95 eV, with chemical potentials, counted from the elements at 0 K, of −0.40 eV for Rh and 0.00 eV for W, in equilibrium with elemental W and solid WRh₂ from Alexandria. That heat depends on how stable solid WRh₂ really is, for which only a predicted structure was used. The higher the heat at saturation, the less dissolves. The host lies 127 meV per atom above its competing phases of other formulas, and is taken as level with them for the chemical potentials, which is a convention: setting them by the host and some of those phases could move a heat by many times that much.", "With the Rh on W, relaxing moves the nearest atoms: 3 C by 0.02 Å inwards on average. The Rh ends 0.19 Å off the site, and as nearest neighbours has 3 C at 2.06 to 2.16 Å. By the cell's stress and the host's bulk modulus, each atom of Rh would hardly change the crystal's volume, by −0.2 Å³. The Rh has next to no moment.", "On C1 the Rh would change the volume by +12.8 Å³, ends 1.17 Å off the site, and has 3 W at 2.32 Å. On C2 it would change the volume by +15.6 Å³, ends 0.81 Å off the site, and has 6 W at 2.32 to 2.74 Å.", "No site between the atoms was calculated. Each cell was relaxed again after the Rh had been pushed 0.3 Å off its place, so that no symmetry could hold it. That lowered the cell's energy by 2.38 eV for the lone Rh on C1 and 1.03 eV for the lone Rh on C2, and the results above are for those forms. A lower form may still have been missed. Zero-point motion and the entropy of vibrations are left out.", "The remaining notes are on the crystal's structure and ground state.", "Another structure of this formula, one from the Materials Project in space group Pbcn, lies 16 meV per atom below the crystal."]}, "run_times": {"this_property": ["Choice of a supercell: 2 s on 16 vCPUs (AMD EPYC).", "r²SCAN single point (9 atoms, 1,536 k-points): 30 s on 4 vCPUs (AMD EPYC).", "r²SCAN single point (9 atoms, 1,536 k-points): 3 s on one H100 GPU.", "r²SCAN single point, 11 runs: from 7 s (9 atoms, 1,536 k-points) to 8.1 min (72 atoms, 192 k-points) on 16 vCPUs, summing to 39 min.", "r²SCAN relaxation in a fixed cell, 11 runs (72 atoms, 3×3×3 k-mesh): from 53 s (5 steps) to 3.6 min (8 steps) on 16 vCPUs, summing to 24 min.", "Together these used 17 vCPU-hours and 3 s of an H100.", "Its runs, timed or not, include those on the perfect crystal, but not any shared ones behind its elements' energies and its competing phases."]}}